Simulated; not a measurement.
{"formula": "Ce2Fe17C3", "space_group": "R-3m", "property": "orbital make-up of the electronic states", "method": {"name": "r²SCAN, with Löwdin's projections of the states", "program": "our DFT code", "known_error": "In our tests on 61 crystals, our DFT code and VASP agreed within 0.05 eV on a centre and 1 point on a share nine times in ten, but another choice of orbitals often changes a share by 10 to 60% of itself, and typically moves a centre by 0.1 eV, or by 0.3 for an early metal's d and 0.7 for a metal's p."}, "notes": ["Our DFT code projects the states on free atoms' orbitals, made orthogonal by Löwdin's method, and our own script averages over energy, so counts and shares are approximate.", "A shell's centre is the mean energy of the middle 80% of its filled states, over all its element's atoms, and its marks are the means around their 10% and 90% points. Its count includes its share of the bonds, so a formally empty shell has one too.", "Energies are from the Fermi level, and states are counted down to −12 eV, or −17 for Ce 5d and C 2p. A shell may have gaps between its marks, so its centre is a mean and needn't be a level. Weight in a distant band can pull a mark far out, and the centre too.", "Densities of states are of both spins, and are converged to about 5%, except beside narrow peaks and in dips. Those at the Fermi level are averaged over about 0.1 eV, so beside a steep edge they take in its tail.", "The rest of the states lies in shells that aren't named, such as most elements' outer s, or in no orbital, as between the atoms. Most metals' empty p shells aren't projected on, so their neighbours' counts and shares take in part of that weight.", "The d shell of Ce is wide enough to take in part of the neighbours' states, so its weight in the filled states and at the Fermi level can be too high.", "These states are calculated without spin–orbit coupling, which would split Ce 4f.", "The remaining notes are on the crystal's structure and ground state.", "r²SCAN leaves the 4f electron of trivalent Ce at the Fermi level, which can make an insulator a metal. A partly filled 4f shell has several states in r²SCAN, and a calculation can end in one that is up to 0.1 eV per atom above the lowest. r²SCAN puts the magnetic metals Cr, Fe and Co too low in energy beside many of their compounds, so one that has been made can seem unstable, most of all where that element is among its competing phases.", "r²SCAN can give a metal moments that are too large, or that the real one lacks, and can choose the wrong order."], "structure": {"cell": {"a": 8.771, "c": 12.588}, "sites": [["Ce", "6c", 0, 0, 0.3438], ["Fe", "6c", 0, 0, 0.0957], ["Fe", "9d", 0.5, 0, 0.5], ["Fe", "18f", 0.2823, 0, 0], ["Fe", "18h", 0.162, 0.838, 0.1793], ["C", "9e", 0.5, 0, 0]], "relaxed_in": "r²SCAN", "starting_structure": "a calculated one from the Materials Project"}, "values": {"filled_shells": {"Ce 5d": {"electrons_per_atom": 2.7, "centre_eV": -2.83, "lower_mark_eV": null, "upper_mark_eV": -0.5}, "Ce 4f": {"electrons_per_atom": 1.0, "centre_eV": -0.75, "lower_mark_eV": -3.3, "upper_mark_eV": -0.1}, "Fe 3d": {"electrons_per_atom": 6.7, "centre_eV": -2.63, "lower_mark_eV": -4.6, "upper_mark_eV": -0.9}, "C 2p": {"electrons_per_atom": 3.4, "centre_eV": -4.22, "lower_mark_eV": -6.1, "upper_mark_eV": -1.1}}, "states_at_the_fermi_level_per_eV_per_atom": 0.63, "mean_states_per_eV_per_atom_in_ranges_from_the_fermi_level": {"−1.5 to 0 eV": 1.07, "−0.3 to 0 eV": 0.59, "0 to 0.3 eV": 0.67, "0 to 1.5 eV": 1.37}, "shares_at_the_fermi_level_percent": {"Fe 3d": 50, "Ce 4f": 23, "C 2p": 10, "Ce 5d": 6, "the rest": 11}, "states_at_the_fermi_level_per_eV_per_atom_of_its_element": {"Ce 5d": 0.43, "Ce 4f": 1.6, "Fe 3d": 0.4, "C 2p": 0.47}}, "ground_state": {"method": "r²SCAN", "program": "our DFT code", "energy_above_hull_meV_per_atom": 60, "magnetic_order": "ferrimagnetic"}, "notes_on_the_results": {"notes": ["Part of Ce 5d lies far down, among the s bands, which pull its lower mark down to −8.0 eV, so that isn't given as a value.", "Within 1.5 eV of the Fermi level the density of states, per eV and atom and averaged over about 0.1 eV, is highest (2.76) at +1.10 eV. It stays above half of that from +0.88 to +1.28 eV. Within 1.5 eV of the Fermi level it is lowest (0.56) at −0.20 eV."]}, "run_times": {"this_property": ["Our DFT code, r²SCAN single point with density of states (22 atoms, 6×6×6 k-mesh, 10×10×10 k-mesh for the density of states, spin-polarised): 2.1 min on 16 vCPUs (AMD EPYC)."]}}